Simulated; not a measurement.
{"film": "amorphous Hf₂Si₂O₅N₂", "guest": "Bi", "method": "Plane-wave PAW DFT in our DFT code, at Γ, in fixed periodic cells with one added atom of the guest. Many starts were proposed by a learned potential, and r²SCAN found every structure here, with a cutoff of 330 eV, coarse grids and a held total spin. Energies are single points at those structures, with a free spin and the program's search for lower electronic states, in r²SCAN, r²SCAN+rVV10 and PBEsol at 570 eV, and in HSE06 and DD-PBE0 at 510 eV. (The cutoffs are smooth, and the program's warnings quote their upper ends, 10% higher.) Another method may prefer another site, spin or path than r²SCAN's. DD-PBE0 is PBE0 with 1/ε∞ of exact exchange, here 0.27. A full shell with a wide gap was tested for a magnetic state only in r²SCAN. There is no spin–orbit coupling, and no thermal or zero-point term. A cell's highest filled and lowest empty Kohn–Sham levels are given where they lie at the guest, shifted for its images, which can put them outside the gap.", "cells": "The film is modelled by 6 periodic cells, with no surface, which were chosen from 12 for a low energy, a wide gap and few dangling bonds. First the learned potential PET-MAD-S 1.6 quenched them from the melt at a median rate of about 70 K/ps, with springs to keep hot anions from pairing. r²SCAN, in an earlier build of our DFT code, then aged each by keeping whichever of over 100 local disturbances lowered it, and r²SCAN+rVV10 relaxed it to zero stress. This record uses 2 of them.", "check_against_measurements": "We found no measured energy of solution or charge level to check these against. Ten ions' bonds in silica, two silicate glasses and As₂Se₃ were a mean of 3.7% from those in X-ray absorption, and mostly too long, which missed our mark of 3%. The measured ions have compensating charges nearby, which these lack, and six are in a glass of another composition.", "known_errors": "Cells scatter by a median 0.14 eV, and in 10 trials another seed's first search moved the stablest energy by a mean of 0.15 eV (each about 6% of a typical one), and at worst by 0.65 eV. In cells four times as large, 9 energies at charge +1 moved by a mean of 0.02 eV (about 1%), 16 at +2 by 0.10 eV (2%), and 10 at higher charges by 0.25 eV (5%), and at worst by 0.53 eV. About a tenth of charged sites have a potential that is centred away from the guest, and can be further off. VASP's r²SCAN, at the same structures, differed from 21 energies of solution by a mean of 0.04 eV (1.5%). A search twice as hard found a site over 0.1 eV lower for 16 of 81 charges, and ended that much higher for 3. Real films have rarer and deeper sites, and other defects, than a few small cells do, and their density may differ.", "film_alone": {"atoms_in_a_cell": {"Hf": 20, "N": 20, "O": 50, "Si": 20}, "density_g_per_cm3": 6.31, "r²SCAN_permittivity_at_Γ_as_a_median_of_three_cells": {"static": 11.9, "optical": 3.76}, "gap_at_Γ_eV": {"r²SCAN": 3.48, "r²SCAN+rVV10": 3.44, "PBEsol": 3.03, "HSE06": 4.38, "DD-PBE0": 5.3}}, "definitions": "An energy of solution is that of moving one atom from its own crystal (rhombohedral Bi, relaxed in each semilocal method on a dense mesh), or from the vacuum, to the lowest site found in a cell. Any electrons go to or from the middle of that method's gap. A real contact sets another Fermi level, and each eV higher adds the charge × 1 eV, so a negative energy needn't mean that the metal dissolves. A charge is the whole cell's, and needn't be the guest's oxidation state. Its images are corrected by Kumagai and Oba's scheme. Charges from −1 to +5 were tried. A learned potential relaxed over 100 starts in a cell, in its voids and its bonds, and at each charge r²SCAN relaxed the lowest few and some others. The guest replaces no atom, so a slow reaction with the film could end lower. A charge has values only if r²SCAN leaves no loose electron, hole or spin in the film in at least half of the cells, though the film's own bonds may take up or give a pair of electrons. A level under 0 or over the gap lies in a band. Two of the film's atoms count as bonded up to 0.33 Å over their covalent radii's sum, unless both are Si, Ge, B or P and they share two or more N, O or C neighbours. A bond is listed as broken or made only if their distance also changes by over 0.5 Å, and a metal's contacts with metals, Si or Ge aren't listed.", "stablest_charge_at_mid-gap": {"r²SCAN": "+1", "r²SCAN+rVV10": "+1", "PBEsol": "+1", "HSE06": "+1", "DD-PBE0": "+1"}, "its_mean_energy_of_solution_eV": {"from_its_crystal": {"r²SCAN": 2.02, "r²SCAN+rVV10": 1.69, "PBEsol": 1.99}, "from_the_free_atom": {"r²SCAN": -0.26, "r²SCAN+rVV10": -0.86, "PBEsol": -0.91, "HSE06": -0.19, "DD-PBE0": -0.22}}, "references'_moments_μB": {"the_free_atom": 3.0}, "mean_charge_levels_over_the_valence_edge_eV": {"r²SCAN": {"+4/+3": -0.46, "+3/+1": 1.44, "+1/0": 2.24, "0/−1": 2.26}, "r²SCAN+rVV10": {"+4/+3": -0.43, "+3/+1": 1.42, "+1/−1": 2.22}, "PBEsol": {"+4/+3": -0.64, "+3/+1": 1.42, "+1/−1": 1.98}, "HSE06": {"+4/+3": -0.06, "+3/+1": 2.06, "+1/0": 2.84, "0/−1": 2.95}, "DD-PBE0": {"+4/+3": 0.42, "+3/+1": 2.53, "+1/0": 3.31, "0/−1": 3.44}}, "methods_agree_on": {"the_stablest_charge": true, "the_sign_from_its_crystal": true, "the_sign_from_the_free_atom": true}, "by_charge": {"−1": {"mean_from_its_crystal_eV": {"r²SCAN": 3.05, "r²SCAN+rVV10": 2.69, "PBEsol": 2.92}, "mean_from_the_free_atom_eV": {"r²SCAN": 0.77, "r²SCAN+rVV10": 0.15, "PBEsol": 0.01, "HSE06": 1.22, "DD-PBE0": 1.23}, "r²SCAN_lowest_sites": {"cell 1": {"from_its_crystal_eV": 3.44, "charge_correction_in_that_eV": 0.1, "film's_bonds_changed": {"broken": {"Hf–N": 2, "Hf–O": 2, "Si–O": 1}, "made": {"Hf–O": 2, "Si–O": 1}}, "neighbours_Å": "N 2.45, Si 2.69", "guest's_Bader_charge_e": 0.11, "cell's_moment_μB": 0, "highest_filled_level": {"over_the_film's_valence_edge_eV": 1.55, "share_on_the_guest": 0.47}, "lowest_empty_level": {"over_the_film's_valence_edge_eV": 3.43, "share_on_the_guest": 0.32}, "atoms_within_3.6_Å_of_the_guest_xyz": "N -1.36 -0.64 -1.93; Si -1.86 1.34 1.41; O 2.63 -0.64 -0.56; O 2.38 1.94 0.90; Hf 1.85 -2.23 -1.41; Hf 2.69 1.51 -1.07; N 1.97 -0.74 2.50; Hf -2.20 1.41 -2.02; N -2.53 2.16 0.05; Si -1.68 -2.34 -1.72; O 1.05 -1.16 -2.98; Si -0.38 -0.36 -3.35; O -0.46 -2.77 1.99; N -2.07 -2.82 -0.16; N -0.33 1.32 -3.29"}, "cell 2": {"from_its_crystal_eV": 2.66, "charge_correction_in_that_eV": 0.16, "film's_bonds_changed": "none", "neighbours_Å": "N 2.39, Hf 3.06", "guest's_Bader_charge_e": -0.34, "cell's_moment_μB": 0, "highest_filled_level": {"over_the_film's_valence_edge_eV": 2.52, "share_on_the_guest": 0.57}, "atoms_within_3.6_Å_of_the_guest_xyz": "N -0.17 -0.26 2.37; Hf -1.49 -2.00 1.71; Hf -1.28 2.78 -0.04; Si 1.40 -0.43 3.02; O -0.01 -3.21 1.05; Hf -1.73 1.12 2.69; O 2.73 0.45 -2.07; O -0.58 2.78 2.01; O -2.88 -0.45 2.00; O 0.63 3.53 -0.11"}}}, "0": {"mean_from_its_crystal_eV": {"r²SCAN": 2.53, "r²SCAN+rVV10": 2.21, "PBEsol": 2.55}, "mean_from_the_free_atom_eV": {"r²SCAN": 0.25, "r²SCAN+rVV10": -0.33, "PBEsol": -0.35, "HSE06": 0.46, "DD-PBE0": 0.44}, "r²SCAN_lowest_sites": {"cell 1": {"from_its_crystal_eV": 3.39, "film's_bonds_changed": {"broken": {"Hf–N": 3, "Hf–O": 2}, "made": {"Hf–N": 3, "Hf–O": 1}}, "neighbours_Å": "N 2.24, O 2.73, Hf 2.94, Hf 3.07", "guest's_Bader_charge_e": 0.3, "cell's_moment_μB": 1.0, "guest's_Hirshfeld_moment_μB": 0.47, "highest_filled_level": {"over_the_film's_valence_edge_eV": 2.2, "share_on_the_guest": 0.41}, "lowest_empty_level": {"over_the_film's_valence_edge_eV": 3.25, "share_on_the_guest": 0.34}, "atoms_within_3.6_Å_of_the_guest_xyz": "N -0.50 1.81 1.22; O -0.43 -2.41 -1.20; O 1.04 2.33 -1.23; Hf 2.78 0.30 0.91; N -2.76 -0.35 1.12; Hf -0.08 1.51 -2.67; O 3.00 -0.47 -0.77; O 1.21 -0.03 -2.92; O -1.47 2.51 -1.31; O -0.05 -2.37 2.16; Si 0.57 2.18 2.54; Hf -2.28 1.12 2.39; O 1.91 1.21 2.68"}, "cell 2": {"from_its_crystal_eV": 1.66, "film's_bonds_changed": "none", "neighbours_Å": "N 2.38, Hf 3.15", "guest's_Bader_charge_e": 0.14, "cell's_moment_μB": 1.0, "guest's_Hirshfeld_moment_μB": 0.7, "highest_filled_level": {"over_the_film's_valence_edge_eV": 1.76, "share_on_the_guest": 0.54}, "lowest_empty_level": {"over_the_film's_valence_edge_eV": 2.78, "share_on_the_guest": 0.59}, "atoms_within_3.6_Å_of_the_guest_xyz": "N -0.35 -0.33 2.33; Hf -1.47 2.78 0.05; O 2.51 0.41 -1.94; Hf -1.68 -2.09 1.93; Si 1.20 -0.49 3.08; O -0.19 -3.17 1.13; O -0.72 2.66 2.09; O 0.46 3.45 -0.01; Hf -1.92 1.10 2.83"}}}, "+1": {"mean_from_its_crystal_eV": {"r²SCAN": 2.02, "r²SCAN+rVV10": 1.69, "PBEsol": 1.99}, "mean_from_the_free_atom_eV": {"r²SCAN": -0.26, "r²SCAN+rVV10": -0.86, "PBEsol": -0.91, "HSE06": -0.19, "DD-PBE0": -0.22}, "r²SCAN_lowest_sites": {"cell 1": {"from_its_crystal_eV": 2.61, "charge_correction_in_that_eV": 0.09, "film's_bonds_changed": {"broken": {"Hf–N": 3, "Hf–O": 2}, "made": {"Hf–N": 3, "Hf–O": 1}}, "neighbours_Å": "N 2.21, N 2.54, O 2.59, O 2.74, Hf 3.06", "guest's_Bader_charge_e": 0.77, "cell's_moment_μB": 0, "highest_filled_level": {"over_the_film's_valence_edge_eV": 1.03, "share_on_the_guest": 0.44}, "atoms_within_3.6_Å_of_the_guest_xyz": "N -0.36 1.79 1.25; N -2.28 -0.49 1.02; O 1.19 2.01 -1.12; O -0.32 -2.48 -1.11; Hf 0.02 1.43 -2.68; Hf 2.88 0.22 1.02; O -1.32 2.46 -1.30; O 2.96 -0.54 -0.69; O 1.29 -0.14 -2.85; O 0.12 -2.40 2.15; Hf -2.10 1.03 2.45; Si 0.69 2.11 2.60; O -2.78 -1.65 -1.46; O -2.01 0.89 -2.79; Si -3.48 -0.74 -0.20; O 2.01 1.13 2.76"}, "cell 2": {"from_its_crystal_eV": 1.44, "charge_correction_in_that_eV": 0.14, "film's_bonds_changed": "none", "neighbours_Å": "N 2.31, Hf 3.38", "guest's_Bader_charge_e": 0.67, "cell's_moment_μB": 2.0, "guest's_Hirshfeld_moment_μB": 1.37, "highest_filled_level": {"over_the_film's_valence_edge_eV": 0.59, "share_on_the_guest": 0.63}, "lowest_empty_level": {"over_the_film's_valence_edge_eV": 2.0, "share_on_the_guest": 0.58}, "atoms_within_3.6_Å_of_the_guest_xyz": "N -0.57 -0.32 2.21; O 2.22 0.39 -2.00; Si 0.96 -0.49 3.04; O -0.41 -3.06 0.99; O -0.92 2.55 1.99; Hf -1.76 2.89 0.03; Hf -1.95 -2.08 1.88; O 0.20 3.44 -0.06; N 2.51 -0.74 2.25"}}}, "+2": {"mean_from_its_crystal_eV": {"r²SCAN": 2.37, "r²SCAN+rVV10": 2.02, "PBEsol": 2.1}, "mean_from_the_free_atom_eV": {"r²SCAN": 0.09, "r²SCAN+rVV10": -0.52, "PBEsol": -0.8, "HSE06": 0.0, "DD-PBE0": -0.06}, "r²SCAN_lowest_sites": {"cell 1": {"from_its_crystal_eV": 2.92, "charge_correction_in_that_eV": 0.32, "film's_bonds_changed": {"broken": {"Hf–N": 1, "Si–N": 1, "Si–O": 1}, "made": {"Hf–O": 1, "Si–N": 1, "Si–O": 1}}, "neighbours_Å": "N 2.23, O 2.30, O 2.47, N 2.64", "guest's_Bader_charge_e": 1.32, "cell's_moment_μB": 1.0, "guest's_Hirshfeld_moment_μB": 0.64, "highest_filled_level": {"over_the_film's_valence_edge_eV": 1.19, "share_on_the_guest": 0.56}, "lowest_empty_level": {"over_the_film's_valence_edge_eV": 2.61, "share_on_the_guest": 0.49}, "atoms_within_3.6_Å_of_the_guest_xyz": "N 0.12 -2.03 -0.91; O 1.74 -0.11 1.51; O 0.02 2.17 1.18; N -2.39 1.04 -0.40; O 0.74 -0.26 -2.75; O -0.49 2.07 -2.15; O -2.59 -1.60 0.32; Si 0.90 -1.85 -2.35; Si 1.43 -1.59 2.32; O -0.06 -1.21 3.05; Si -2.08 1.60 -1.98; Hf 1.68 1.94 2.20; Hf -1.97 2.43 1.33; Hf -1.45 -3.09 -0.43; Si -3.47 -0.23 0.04; Si 0.36 1.19 -3.25"}, "cell 2": {"from_its_crystal_eV": 1.82, "charge_correction_in_that_eV": 0.45, "film's_bonds_changed": {"broken": {"Hf–O": 2, "Si–N": 1}, "made": {"Hf–O": 1, "Si–O": 1}}, "neighbours_Å": "N 2.26, N 2.38", "guest's_Bader_charge_e": 1.15, "cell's_moment_μB": 1.0, "guest's_Hirshfeld_moment_μB": 0.69, "highest_filled_level": {"over_the_film's_valence_edge_eV": 1.12, "share_on_the_guest": 0.6}, "lowest_empty_level": {"over_the_film's_valence_edge_eV": 2.58, "share_on_the_guest": 0.57}, "atoms_within_3.6_Å_of_the_guest_xyz": "N 1.82 -0.34 1.29; N -1.51 -0.28 1.81; N 1.38 2.62 1.09; O -1.64 2.52 0.98; Si 3.15 -0.03 0.30; O 1.55 0.69 -2.71; Si -0.44 -0.50 3.15; O -1.17 -2.97 0.42; N 2.90 -1.01 -1.09; Si 1.74 -1.95 1.96; N 1.62 -3.00 0.54; O 0.48 0.82 3.31; Hf -2.79 -1.95 1.14"}}}, "+3": {"mean_from_its_crystal_eV": {"r²SCAN": 2.63, "r²SCAN+rVV10": 2.28, "PBEsol": 2.19}, "mean_from_the_free_atom_eV": {"r²SCAN": 0.35, "r²SCAN+rVV10": -0.27, "PBEsol": -0.71, "HSE06": 0.08, "DD-PBE0": 0.01}, "r²SCAN_lowest_sites": {"cell 1": {"from_its_crystal_eV": 3.35, "charge_correction_in_that_eV": 0.95, "film's_bonds_changed": {"broken": {"Hf–N": 1, "Si–N": 1, "Si–O": 1}, "made": {"Hf–O": 1, "Si–N": 1, "Si–O": 1}}, "neighbours_Å": "N 2.20, O 2.23, O 2.33, O 2.53, N 2.58, O 2.67", "guest's_Bader_charge_e": 1.88, "cell's_moment_μB": 0, "lowest_empty_level": {"over_the_film's_valence_edge_eV": 1.82, "share_on_the_guest": 0.47}, "atoms_within_3.6_Å_of_the_guest_xyz": "N -0.17 -2.13 -0.54; O 1.31 -0.42 1.75; O -0.29 1.76 1.50; O 0.49 -0.51 -2.43; N -2.49 0.65 -0.10; O -0.74 1.75 -1.88; Si 0.60 -2.13 -2.02; Si -2.34 1.29 -1.69; Si 0.07 0.90 -3.04; Hf 1.38 1.67 2.55; Si 1.08 -1.89 2.59; O -2.81 -1.90 0.68; Hf -2.30 2.13 1.64"}, "cell 2": {"from_its_crystal_eV": 1.9, "charge_correction_in_that_eV": 1.18, "film's_bonds_changed": {"broken": {"Hf–O": 4, "Si–N": 1}, "made": {"Hf–O": 1, "Si–O": 1}}, "neighbours_Å": "N 2.22, N 2.33, N 2.37, O 2.66", "guest's_Bader_charge_e": 1.7, "cell's_moment_μB": 0, "lowest_empty_level": {"over_the_film's_valence_edge_eV": 2.23, "share_on_the_guest": 0.36}, "atoms_within_3.6_Å_of_the_guest_xyz": "N 1.77 -0.78 1.09; N -1.55 -0.70 1.60; N 1.16 1.91 0.77; O -1.66 1.95 0.71; Si -0.53 -0.97 2.95; Si 3.12 -0.53 0.09; O 0.37 0.38 3.12; Si 1.20 1.62 2.52; O 1.48 0.26 -2.90; Si 1.67 -2.40 1.74; N 2.84 -1.47 -1.31; O -1.17 -3.27 0.10; O 3.31 1.00 -0.55; Si 2.61 2.40 -0.03; O -0.75 3.24 -1.23"}}}, "+4": {"mean_from_its_crystal_eV": {"r²SCAN": 4.82, "r²SCAN+rVV10": 4.42, "PBEsol": 4.34}, "mean_from_the_free_atom_eV": {"r²SCAN": 2.54, "r²SCAN+rVV10": 1.88, "PBEsol": 1.44, "HSE06": 2.33, "DD-PBE0": 2.25}, "r²SCAN_lowest_sites": {"cell 1": {"from_its_crystal_eV": 5.37, "charge_correction_in_that_eV": 1.6, "film's_bonds_changed": {"broken": {"Hf–O": 1, "Hf–N": 1}, "made": {"Hf–O": 3, "Hf–N": 1}}, "neighbours_Å": "O 2.22, N 2.24, N 2.29, O 2.50, O 2.71", "guest's_Bader_charge_e": 1.86, "cell's_moment_μB": 1.0, "atoms_within_3.6_Å_of_the_guest_xyz": "O -1.83 -0.05 1.26; N 0.60 2.16 -0.07; N -1.41 0.17 -1.80; O 1.18 -1.91 1.09; O -0.21 -2.28 -1.45; O 1.22 0.99 2.44; Si -1.64 -1.56 -2.00; O 2.02 -1.07 -2.03; Hf 2.51 1.62 1.00; O 2.77 1.23 -1.03; Si -0.34 3.16 0.91; O 0.77 1.18 -3.00; Si -0.95 1.49 -2.85; O -1.43 2.41 1.91; Hf -3.43 0.14 -0.29; N -2.81 -1.89 -0.83; Hf 0.69 -3.43 0.05; Si -2.40 1.09 2.31; O 3.28 -0.20 1.24"}, "cell 2": {"from_its_crystal_eV": 4.28, "charge_correction_in_that_eV": 2.09, "film's_bonds_changed": {"broken": {"Hf–O": 3, "Si–N": 1}, "made": {"Hf–O": 1, "Si–O": 1}}, "neighbours_Å": "N 2.31, N 2.36, N 2.36, O 2.38", "guest's_Bader_charge_e": 1.77, "cell's_moment_μB": 1.0, "lowest_empty_level": {"over_the_film's_valence_edge_eV": -0.48, "share_on_the_guest": 0.01}, "atoms_within_3.6_Å_of_the_guest_xyz": "N -1.41 -0.87 1.60; N 1.35 1.75 0.80; N 1.88 -1.07 0.95; O -1.45 1.73 0.73; O 0.62 0.15 3.02; Si -0.37 -1.15 2.94; Si 1.38 1.49 2.56; O 1.63 0.09 -2.88; O -0.57 3.05 -1.19; Si 3.32 -0.69 0.08; Hf -0.18 3.44 0.79; Si 2.79 2.23 -0.03; Hf -3.02 0.62 1.84; O -1.03 -3.44 0.11; O 3.45 0.82 -0.57"}}}}, "charges_with_no_value": {"+5": "In r²SCAN a hole lies in the film, or in a new bond between its anions, in most or all of the cells."}, "doubts": ["Some of these results are doubtful; see the notes after them."], "notes_on_the_results": {"doubts": ["At charge +4 in cell 1, in r²SCAN, r²SCAN+rVV10, PBEsol and HSE06, a hole lies in the film, or in a new bond between its anions.", "At charge +4 in cell 1, in DD-PBE0, much of the spin lies in the film, away from the guest."]}, "run_times": ["the guest's starting places, by geometry alone, 2 runs: 9 to 16 s each on 4 vCPUs (AMD EPYC 9755).", "relaxations with a learned potential, and not DFT, 28 runs (111 atoms): 4 to 32 s each on one shared H100.", "relaxations at each charge, in r²SCAN at the searches' cutoff, in our DFT code, 2 runs (111 atoms): 200 to 251 s each on one H100.", "single points in r²SCAN, then r²SCAN+rVV10, then PBEsol, with the search for lower states, in our DFT code, 14 runs (110 to 111 atoms): 100 to 592 s each on 8 vCPUs (AMD EPYC, AMD EPYC 9755).", "single points in HSE06, then DD-PBE0, with the search for lower states, in our DFT code, 2 runs (110 atoms): 17 to 23 s each on one H200.", "single points in HSE06, then DD-PBE0, with the search for lower states, in our DFT code, 12 runs (111 atoms): 28 to 53 s each on one H100.", "relaxations of the film with the guest taken out, in r²SCAN at the searches' cutoff, in our DFT code, 2 runs (110 atoms): 750 to 821 s each on 4 vCPUs (AMD EPYC 9755).", "single points in r²SCAN, with the search for lower states, in our DFT code, 2 runs (110 atoms): 335 to 624 s each on 8 vCPUs (AMD EPYC 9755).", "the free atom in r²SCAN, in our DFT code (1 atoms): 50 s on 8 vCPUs (AMD EPYC).", "the free atom in r²SCAN+rVV10, in our DFT code (1 atoms): 84 s on 8 vCPUs (AMD EPYC).", "the free atom in PBEsol, in our DFT code (1 atoms): 26 s on 8 vCPUs (AMD EPYC).", "the free atom in HSE06, in our DFT code (1 atoms): 40 s on 8 vCPUs (AMD EPYC).", "the free atom in DD-PBE0, in our DFT code (1 atoms): 52 s on 8 vCPUs (AMD EPYC 9755).", "the guest's own crystal, relaxed in r²SCAN, in our DFT code (2 atoms): 26 s on 8 vCPUs (AMD EPYC).", "the guest's own crystal, relaxed in r²SCAN+rVV10, in our DFT code (2 atoms): 35 s on 8 vCPUs (AMD EPYC).", "the guest's own crystal, relaxed in PBEsol, in our DFT code (2 atoms): 16 s on 8 vCPUs (AMD EPYC)."]}